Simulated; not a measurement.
{"formula": "Ru3Sn7", "space_group": "Im-3m", "property": "relaxed structure and ground state", "method": {"name": "r²SCAN", "program": "VASP 6.6.1", "in_general": "The crystal is relaxed with density functional theory in VASP, a plane-wave PAW code, using r²SCAN, a meta-GGA functional, with spin. DFT starts from a learned potential's guess (PET-MAD or PET-OMat) where that lies near the starting structure, and from the starting structure too where the guess goes far. A few collinear magnetic orders are tried wherever a moment survives, and the relaxation keeps the starting symmetry unless such an order lowers it. All this is at 0 K, for perfectly ordered crystals, without zero-point energy, spin–orbit coupling, a Hubbard U or long-range dispersion forces. VASP gives the energies, forces and stresses, and our own optimiser moves the atoms and the cell, with the stress corrected for the finite cutoff.", "caveats": ["Grey tin, the reference for Sn, really lies about 0.02 eV per atom below white tin, the metal (Mehl et al., arXiv:2010.07168), and r²SCAN makes that 0.13. So a metal's formation energy can be about 0.1 eV too high for each Sn atom, as our fit to measured intermetallics also finds, with a wide scatter. That changes its energy above competing phases only as far as elemental Sn is one of those competing phases."]}, "notes": ["Grey tin, the reference for Sn, really lies about 0.02 eV per atom below white tin, the metal (Mehl et al., arXiv:2010.07168), and r²SCAN makes that 0.13. So a metal's formation energy can be about 0.1 eV too high for each Sn atom, as our fit to measured intermetallics also finds, with a wide scatter. That changes its energy above competing phases only as far as elemental Sn is one of those competing phases."], "structure": {"cell": {"a": 9.402}, "sites": [["Ru", "12e", 0.345, 0, 0], ["Sn", "12d", 0.25, 0, 0.5], ["Sn", "16f", 0.1605, 0.1605, 0.1605]], "relaxed_in": "r²SCAN", "starting_structure": "a measured one from the Crystallography Open Database", "before_relaxation": {"space_group": "Im-3m", "cell": {"a": 9.353}, "sites": [["Ru", "12e", 0.3451, 0, 0], ["Sn", "12d", 0.25, 0, 0.5], ["Sn", "16f", 0.1611, 0.1611, 0.1611]]}}, "values": {"volume_Å3_per_atom": 20.78, "density_g_per_cm3": 9.06, "formation_energy_eV_per_atom": -0.163, "cohesive_energy_eV_per_atom": 4.3, "band_gap_eV": 0.0, "magnetic_order": "none"}, "measured": ["Measured at an unlisted temperature: a = 9.353 Å (Eriksson and Lanner, Acta Crystallographica E, 2001; COD 2200583). The relaxed volume is 1.6% larger. In the measured cell, the relaxed fractional coordinates put every atom within 0.01 Å of its measured place."], "notes_on_the_results": {"notes": ["Relaxed Ru₃Sn₇: space group Im-3m, 20 atoms in the primitive cell, 20.78 Å³ per atom, 9.06 g/cm³", "Neighbours: Ru has 8 Sn (4 at 2.75 and 4 at 2.77 Å) and 1 Ru at 2.92 Å. Sn1 has 4 Ru at 2.77 Å and 4 Sn at 3.32 Å. Sn2 has 3 Ru at 2.75 Å and 4 Sn (1 at 2.91 and 3 at 3.02 Å).", "Formation energy: −0.163 eV per atom, from hcp Ru (space group P6_3/mmc) and grey Sn (space group Fd-3m).", "Cohesive energy: 4.30 eV per atom, from free atoms. The elements' own are Ru 6.29, Sn 3.22. These all leave out spin–orbit coupling, which usually lowers a free atom's energy more than a bound one's, and so would probably lower the crystal's cohesive energy by up to about 0.27 eV per atom.", "Magnetism: no moments. No lower state came from starting with parallel spins.", "Band gap (r²SCAN): none, so it is a metal. The density of states at the Fermi level, averaged over about 0.1 eV, is 0.41 per eV per atom."]}, "run_times": {"this_calculation": ["VASP, r²SCAN single point, 5 runs (20 atoms): from 13 min (3×3×3 k-mesh, spin-polarised, light settings) to 20 min (4×4×4 k-mesh, spin-polarised, light settings) on 4 vCPUs (AMD EPYC), summing to 80 min.", "The learned potential PET-OMat, finite-difference Hessian to precondition DFT's relaxation (20 atoms): 7 s on 4 vCPUs (Intel Xeon).", "VASP, r²SCAN relaxation (20 atoms, 3×3×3 k-mesh, 2 steps): 8.0 min on 16 vCPUs (Intel Xeon).", "VASP, r²SCAN single point with band energies (20 atoms, 5×5×5 k-mesh, bands at 32 k-points): 14 min on 16 vCPUs (Intel Xeon).", "Together these used 11 vCPU-hours."]}}